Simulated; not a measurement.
{"series": "Knocking Cl, kicked with any ligands of its own, off bare TiN(111), ending in Ti, along the normal, after a modification (N replaced by 3 Cl)", "what_changes": "the coverage, and with it the site", "about": "These values are gathered from the members' own records, and the series may have further members that aren't given here. A pair of members is compared in the methods that have both. The methods disagree on it if two put it in opposite orders, each by more than any stated margin, and it's otherwise too close to tell if one is within that margin. Signs are counted likewise. A percentage is null where the mean size is within the margin. Agreement between methods doesn't show that they're right.", "quantities": [{"quantity": "the least kick that takes it off, in eV", "methods_and_checks": ["Molecular dynamics in r²SCAN in VASP, on few k-points, with each threshold found to within 3%. Where surfaces are compared, each has one site, chosen for its few bonds to the host, and beside a foreign atom if any is. It needn't be the easiest site. A group's atoms all get the same velocity, and the threshold for a recoil of just one of them could be quite different. A sample was searched again in other functionals. Three thresholds in r²SCAN were checked against electron-beam damage. A threshold's largest part is the energy to free an atom, which was checked by 24 elements' cohesive energies, without zero-point or spin–orbit terms. In r²SCAN those are a mean of 0.36 eV (6%) off, and the differences between elements 0.51 eV (25%), of which 94% have the right sign. The three thresholds meet the marks that were set beforehand, and those differences miss theirs, of 20%. Neither check has a surface of this sort, so it's unchecked."], "members": [{"member": "1 in the cell, or 1.1 per nm²: Cl from atom 96, with 3 bonds to Ti", "r²SCAN": 5.23}, {"member": "3 in the cell, or 3.2 per nm²: Cl from atom 96, with 3 bonds to Ti", "r²SCAN": 4.84}, {"member": "6 in the cell, or 6.5 per nm²: Cl from atom 75, with 1 bond to Ti", "r²SCAN": 5.88}]}, {"quantity": "the frozen removal energy, in eV", "methods_and_checks": ["In VASP, on few k-points. The energy to take the kicked atoms far away with every atom frozen, theirs and the slab's, as single points on the r²SCAN structure. The slab and the free atoms are each neutral, and each the lowest that a few starting spins led to. The other methods start from r²SCAN's electronic states, and only rVV10 has long-range dispersion. Nothing relaxes, so it's more than a desorption energy. It can't be measured."], "members": [{"member": "1 in the cell, or 1.1 per nm²: Cl from atom 96, with 3 bonds to Ti", "r²SCAN": 5.03, "r²SCAN+rVV10": 5.19, "PBEsol": 5.37, "RPBE": 4.52}, {"member": "3 in the cell, or 3.2 per nm²: Cl from atom 96, with 3 bonds to Ti", "r²SCAN": 4.69, "r²SCAN+rVV10": 4.89, "PBEsol": 4.96, "RPBE": 3.99}, {"member": "6 in the cell, or 6.5 per nm²: Cl from atom 75, with 1 bond to Ti", "r²SCAN": 4.1, "r²SCAN+rVV10": 4.29, "PBEsol": 4.4, "RPBE": 3.71}], "agreement": {"margin": 0.1, "all methods": {"on_each_member's_sign": {"agree": 3, "disagree": 0}, "on_each_pair's_order": {"agree": 3, "disagree": 0}}, "r²SCAN+rVV10 against r²SCAN": {"on_each_member's_sign": {"agree": 3, "disagree": 0}, "on_each_pair's_order": {"agree": 3, "disagree": 0}, "mean_difference": 0.183, "mean_absolute_difference_as_percent_of_the_mean_size": 4.0, "mean_absolute_difference_in_changes_between_members_as_percent_of_their_mean_size": 4.3}, "PBEsol against r²SCAN": {"on_each_member's_sign": {"agree": 3, "disagree": 0}, "on_each_pair's_order": {"agree": 3, "disagree": 0}, "mean_difference": 0.303, "mean_absolute_difference_as_percent_of_the_mean_size": 6.6, "mean_absolute_difference_in_changes_between_members_as_percent_of_their_mean_size": 7.5}, "RPBE against r²SCAN": {"on_each_member's_sign": {"agree": 3, "disagree": 0}, "on_each_pair's_order": {"agree": 3, "disagree": 0}, "mean_difference": -0.533, "mean_absolute_difference_as_percent_of_the_mean_size": 11.6, "mean_absolute_difference_in_changes_between_members_as_percent_of_their_mean_size": 33.3}}}]}